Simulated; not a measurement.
{"material": "amorphous Al₀.₇Si₀.₃N₁.₁ on 4H-SiC", "family": "amorphous insulators on GaN and silicon carbide", "design": {"channel": "4H-SiC", "host": "Al", "guest": "Si", "share": 0.3, "nitrogen": 1}, "what": "one cell of amorphous Al₀.₇Si₀.₃N₁.₁", "formula": "Al49N77Si21", "method": "Quenched from the melt with the learned potential PET-MAD, which also gave the vibrations, and relaxed with its cell in r²SCAN (our DFT code). The gap with vibrations is from one snapshot, so its difference from the gap at rest is noisy. A gap is at Γ. It passes over one filled level for every 20 anions, and up to as many empty ones that are spread over fewer than ten atoms. Our DFT code is version 0.2.0, and VASP is version 6.6.1, in our patched build r10. PET-MAD gives forces in two ways, as the gradient of its energy and by a quicker direct prediction, which needn't agree with it. This cell was quenched with the gradient, and the glasses in the method's own check against measurements with the direct forces. The optical permittivity is from r²SCAN in VASP.", "check_against_measurements": {"summary": "Barriers for holes were compared with 18 photoemission values from three groups, mostly of simple oxides on GaN. A change of insulator within one group's values was 0.63 eV off, against 1.03 eV for predicting no change, but among the metal oxides alone it was hardly better than predicting no change. Barriers for electrons failed the same check (1.6 eV off, no better than no change), and oxynitrides, the interface's own dipole and the other properties are unchecked.", "properties": {"barrier for holes": {"bar": "missed, with an error in a change of 0.63 eV, where 0.5 was allowed and predicting no change gives 1.03", "least_change_taken_as_resolved": "0.65 eV"}}, "failed": {"barrier for electrons": "an error in a change of 1.63 eV, against a bar of 0.50 and 1.60 for predicting no change"}}, "known_limit": "Against 12 measured cases on GaN and SiC, ten of this method's conduction edges were within about 0.8 eV, as often high as low. MgO's was about 3 eV too low, and that of an oxide of Al and Ti 1.5 eV too high. So a change in the barrier for electrons between insulators was no better than predicting none.", "caveats": ["By our own rule, a cell is partly crystallised if its cations' strongest Bragg peak is over half a perfect crystal's. Glassy ones have 0.15 to 0.4 of it, and some lie between.", "The hybrid's gaps of these glasses can miss those of real films by about 2 eV either way. Silica's is 9.9 eV against a measured 8.9 (Afanas'ev and Stesmans, 2000), and MgO's barriers on GaN are 2.3 eV for holes and 0.1 for electrons, against a measured 1.2 and 2.8 (Supardan and colleagues, 2019)."], "quench_ps": 13.8, "partly_crystallised": false, "density_g_cm3": 3.017, "optical_permittivity_zz": 4.22, "gap_ev": {"r2scan": 3.138, "hse06": 3.925, "dielectric_dependent_pbe0": 4.558, "dielectric_dependent_pbe0_with_vibrations": 4.331}, "cations": {"Al": {"anions_around": 4.102, "median_bond_angstrom": 1.909}, "Si": {"anions_around": 4.0, "median_bond_angstrom": 1.748}}, "largest_force_left_ev_angstrom": 0.06, "structure_from_learned_potential": {"lattice_angstrom": [[11.816, 0.0, 0.0], [0.0, 11.816, 0.0], [0.0, 0.0, 11.816]], "sites_fractional": [["N", 0.5554, 0.7756, 0.4518], ["N", 0.4772, 0.014, 0.1115], ["Al", 0.5072, 0.8139, 0.3006], ["N", 0.6472, 0.0436, 0.495], ["Si", 0.7444, 0.7247, 0.7433], ["N", 0.514, 0.2689, 0.0908], ["N", 0.3919, 0.6718, 0.6682], ["N", 0.2412, 0.8269, 0.7702], ["Al", 0.7065, 0.5719, 0.5719], ["N", 0.1716, 0.6589, 0.6095], ["Si", 0.5125, 0.5369, 0.9844], ["Al", 0.9512, 0.9344, 0.831], ["N", 0.6201, 0.2891, 0.7247], ["Al", 0.2224, 0.2222, 0.1111], ["N", 0.356, 0.1164, 0.6564], ["Al", 0.0419, 0.3599, 0.0294], ["Al", 0.8127, 0.7854, 0.0017], ["N", 0.7738, 0.2396, 0.4651], ["N", 0.0218, 0.9031, 0.45], ["N", 0.1699, 0.1012, 0.8449], ["Al", 0.3464, 0.7767, 0.8924], ["Si", 0.273, 0.7585, 0.6456], ["Al", 0.7132, 0.9886, 0.6377], ["Al", 0.4759, 0.1446, 0.1868], ["N", 0.8937, 0.4302, 0.0208], ["Si", 0.8793, 0.3325, 0.5077], ["N", 0.3379, 0.9153, 0.9615], ["Al", 0.1023, 0.7643, 0.482], ["N", 0.4034, 0.4998, 0.0826], ["N", 0.1699, 0.8557, 0.1599], ["N", 0.5705, 0.5338, 0.4935], ["Al", 0.2541, 0.5674, 0.0589], ["Al", 0.7035, 0.0478, 0.2571], ["N", 0.0281, 0.5658, 0.2348], ["Al", 0.1409, 0.9966, 0.4694], ["Al", 0.468, 0.0024, 0.9579], ["N", 0.5937, 0.156, 0.2961], ["Al", 0.32, 0.271, 0.5861], ["Al", 0.6161, 0.9311, 0.108], ["Al", 0.1445, 0.9197, 0.6821], ["N", 0.0735, 0.8941, 0.9331], ["N", 0.1873, 0.0598, 0.3384], ["N", 0.2149, 0.0682, 0.089], ["Si", 0.2484, 0.7736, 0.2455], ["N", 0.5541, 0.282, 0.4735], ["Al", 0.047, 0.4075, 0.2751], ["N", 0.1546, 0.4777, 0.3868], ["Al", 0.1239, 0.769, 0.8606], ["Si", 0.8649, 0.4814, 0.694], ["N", 0.9495, 0.0863, 0.789], ["Al", 0.9128, 0.8918, 0.5712], ["Si", 0.0315, 0.1681, 0.8708], ["Al", 0.6665, 0.228, 0.0859], ["Al", 0.9765, 0.5766, 0.977], ["Al", 0.6708, 0.282, 0.3454], ["N", 0.4079, 0.0753, 0.4237], ["N", 0.3416, 0.431, 0.5487], ["N", 0.7055, 0.2721, 0.9365], ["N", 0.3416, 0.2177, 0.225], ["N", 0.393, 0.4403, 0.3211], ["N", 0.2843, 0.2947, 0.9624], ["N", 0.0046, 0.4858, 0.6433], ["N", 0.0072, 0.8428, 0.6966], ["N", 0.6701, 0.7799, 0.0839], ["Si", 0.2766, 0.4036, 0.4148], ["N", 0.0673, 0.3153, 0.8547], ["N", 0.6584, 0.0642, 0.761], ["Al", 0.7154, 0.9452, 0.8516], ["Al", 0.5056, 0.6114, 0.7705], ["N", 0.6271, 0.911, 0.2727], ["Al", 0.6704, 0.8895, 0.4225], ["Al", 0.8015, 0.488, 0.3242], ["Al", 0.3738, 0.9838, 0.5538], ["Si", 0.6305, 0.188, 0.8239], ["Si", 0.2181, 0.1308, 0.7123], ["N", 0.9427, 0.7129, 0.0617], ["N", 0.3734, 0.8385, 0.2386], ["N", 0.5269, 0.4749, 0.8526], ["N", 0.1069, 0.3159, 0.1645], ["Al", 0.4137, 0.3592, 0.1791], ["N", 0.7945, 0.8299, 0.4911], ["N", 0.1827, 0.723, 0.3627], ["Al", 0.4112, 0.5734, 0.2305], ["N", 0.7281, 0.3646, 0.2314], ["N", 0.1198, 0.5002, 0.9987], ["N", 0.2404, 0.6714, 0.9373], ["Al", 0.1994, 0.9929, 0.9506], ["Al", 0.432, 0.2593, 0.9562], ["N", 0.6348, 0.5316, 0.0551], ["Al", 0.7625, 0.4608, 0.1073], ["Al", 0.4784, 0.4226, 0.4624], ["N", 0.263, 0.6248, 0.2022], ["N", 0.8231, 0.4077, 0.8097], ["N", 0.8356, 0.6248, 0.6852], ["N", 0.9729, 0.266, 0.5924], ["N", 0.5444, 0.6507, 0.2685], ["N", 0.1253, 0.0648, 0.6161], ["N", 0.7643, 0.8673, 0.7222], ["N", 0.7503, 0.615, 0.4185], ["Si", 0.1625, 0.5634, 0.8723], ["Al", 0.0227, 0.5195, 0.4869], ["N", 0.9738, 0.9758, 0.1617], ["N", 0.8287, 0.0382, 0.3417], ["Al", 0.5175, 0.771, 0.6067], ["N", 0.8409, 0.9333, 0.9491], ["N", 0.9288, 0.4166, 0.3961], ["Al", 0.9714, 0.1201, 0.6417], ["Al", 0.1268, 0.009, 0.2027], ["N", 0.4861, 0.9201, 0.6451], ["N", 0.6214, 0.6724, 0.6801], ["Al", 0.2841, 0.5443, 0.6453], ["Al", 0.6698, 0.3051, 0.5831], ["Si", 0.2957, 0.1527, 0.3535], ["Si", 0.8562, 0.7207, 0.4234], ["Al", 0.6607, 0.6452, 0.16], ["N", 0.7315, 0.7148, 0.8868], ["Si", 0.791, 0.0939, 0.464], ["N", 0.4937, 0.1412, 0.8746], ["Al", 0.0365, 0.8509, 0.0787], ["Al", 0.8729, 0.053, 0.0566], ["N", 0.2123, 0.2778, 0.7011], ["Si", 0.9227, 0.6609, 0.2002], ["Al", 0.4897, 0.0517, 0.729], ["Al", 0.0047, 0.6592, 0.6719], ["Al", 0.9291, 0.9216, 0.3124], ["Si", 0.1532, 0.5995, 0.2989], ["Si", 0.8515, 0.3202, 0.9253], ["N", 0.586, 0.906, 0.9304], ["N", 0.4868, 0.6848, 0.9211], ["N", 0.0389, 0.6349, 0.8341], ["N", 0.9744, 0.668, 0.4962], ["N", 0.7216, 0.0799, 0.1059], ["N", 0.9375, 0.2019, 0.9854], ["Si", 0.6087, 0.763, 0.9496], ["N", 0.8021, 0.5809, 0.1984], ["N", 0.2362, 0.4766, 0.7856], ["Al", 0.6613, 0.398, 0.8289], ["N", 0.8984, 0.7679, 0.2911], ["Al", 0.0626, 0.3473, 0.6894], ["Si", 0.2168, 0.339, 0.8408], ["N", 0.2644, 0.2629, 0.4407], ["N", 0.8552, 0.0411, 0.5796], ["Al", 0.3321, 0.9396, 0.1229], ["Si", 0.5998, 0.6406, 0.4049], ["N", 0.7798, 0.4245, 0.5832], ["N", 0.2468, 0.8794, 0.5539], ["Si", 0.5396, 0.1318, 0.432]]}, "structure_after_r2scan": {"lattice_angstrom": [[11.771, 0.22, -0.082], [0.22, 11.65, 0.294], [-0.082, 0.294, 12.014]], "sites_fractional": [["N", 0.5573, 0.7681, 0.4504], ["N", 0.4794, 0.0166, 0.1092], ["Al", 0.5075, 0.8155, 0.3039], ["N", 0.6534, 0.0406, 0.491], ["Si", 0.7418, 0.7215, 0.7409], ["N", 0.5157, 0.2763, 0.0939], ["N", 0.3916, 0.6588, 0.6647], ["N", 0.2437, 0.8222, 0.7711], ["Al", 0.7093, 0.5699, 0.5729], ["N", 0.1704, 0.663, 0.6131], ["Si", 0.5094, 0.5377, 0.9937], ["Al", 0.9522, 0.9436, 0.832], ["N", 0.612, 0.3067, 0.7165], ["Al", 0.2296, 0.2247, 0.1111], ["N", 0.3646, 0.0978, 0.6725], ["Al", 0.0363, 0.3571, 0.0388], ["Al", 0.8056, 0.7913, 0.9966], ["N", 0.7738, 0.2436, 0.4678], ["N", 0.0259, 0.9029, 0.4513], ["N", 0.1697, 0.1023, 0.8474], ["Al", 0.3385, 0.7776, 0.8996], ["Si", 0.2755, 0.7556, 0.6484], ["Al", 0.7196, 0.9957, 0.6307], ["Al", 0.4792, 0.1471, 0.1878], ["N", 0.8868, 0.4294, 0.0237], ["Si", 0.8813, 0.3328, 0.5063], ["N", 0.3377, 0.9161, 0.9671], ["Al", 0.1062, 0.7584, 0.4809], ["N", 0.4024, 0.5021, 0.0905], ["N", 0.1672, 0.8581, 0.1599], ["N", 0.5763, 0.5278, 0.4929], ["Al", 0.2472, 0.5659, 0.0654], ["Al", 0.7065, 0.0552, 0.2578], ["N", 0.0293, 0.5694, 0.2357], ["Al", 0.1449, 0.9948, 0.4699], ["Al", 0.4621, 0.0125, 0.958], ["N", 0.5919, 0.159, 0.2993], ["Al", 0.329, 0.2637, 0.5909], ["Al", 0.6184, 0.9343, 0.126], ["Al", 0.146, 0.9176, 0.6795], ["N", 0.0727, 0.8953, 0.934], ["N", 0.187, 0.0612, 0.3377], ["N", 0.2164, 0.0704, 0.0906], ["Si", 0.2486, 0.7746, 0.2469], ["N", 0.5525, 0.2771, 0.476], ["Al", 0.0493, 0.4071, 0.2789], ["N", 0.1554, 0.4753, 0.3888], ["Al", 0.1161, 0.771, 0.855], ["Si", 0.8695, 0.4797, 0.6942], ["N", 0.9487, 0.0967, 0.7862], ["Al", 0.9173, 0.8902, 0.5698], ["Si", 0.0318, 0.1723, 0.8677], ["Al", 0.6293, 0.1878, 0.0299], ["Al", 0.9727, 0.5786, 0.9779], ["Al", 0.6655, 0.2869, 0.3469], ["N", 0.4109, 0.0706, 0.429], ["N", 0.342, 0.4279, 0.5503], ["N", 0.7108, 0.2644, 0.9219], ["N", 0.3443, 0.2183, 0.229], ["N", 0.3947, 0.4388, 0.3259], ["N", 0.2879, 0.296, 0.9633], ["N", 0.009, 0.4846, 0.6441], ["N", 0.0071, 0.8498, 0.7042], ["N", 0.6545, 0.7927, 0.0693], ["Si", 0.2798, 0.3999, 0.4184], ["N", 0.0675, 0.3169, 0.8474], ["N", 0.6507, 0.0689, 0.7454], ["Al", 0.7117, 0.942, 0.838], ["Al", 0.4981, 0.6015, 0.7769], ["N", 0.631, 0.9115, 0.2795], ["Al", 0.6661, 0.8866, 0.4308], ["Al", 0.8013, 0.4956, 0.3281], ["Al", 0.3769, 0.9797, 0.5588], ["Si", 0.6237, 0.1932, 0.8075], ["Si", 0.2237, 0.1244, 0.7178], ["N", 0.9387, 0.7183, 0.0597], ["N", 0.3718, 0.8418, 0.2424], ["N", 0.5149, 0.4573, 0.8735], ["N", 0.1078, 0.3135, 0.1713], ["Al", 0.4195, 0.3592, 0.1873], ["N", 0.8006, 0.8323, 0.4879], ["N", 0.1874, 0.7199, 0.3646], ["Al", 0.4116, 0.5742, 0.2333], ["N", 0.723, 0.3884, 0.2548], ["N", 0.1165, 0.4965, 0.003], ["N", 0.2362, 0.6681, 0.9408], ["Al", 0.1957, 0.9931, 0.9572], ["Al", 0.4419, 0.3011, 0.9521], ["N", 0.6346, 0.5398, 0.0566], ["Al", 0.7588, 0.46, 0.1192], ["Al", 0.4785, 0.4223, 0.4659], ["N", 0.2606, 0.6265, 0.2034], ["N", 0.8217, 0.4122, 0.8108], ["N", 0.8386, 0.6269, 0.6828], ["N", 0.9811, 0.2662, 0.5885], ["N", 0.5449, 0.6528, 0.2668], ["N", 0.1319, 0.0658, 0.6177], ["N", 0.7561, 0.8652, 0.7125], ["N", 0.7535, 0.6184, 0.4199], ["Si", 0.1618, 0.5602, 0.8772], ["Al", 0.0232, 0.514, 0.4861], ["N", 0.9716, 0.979, 0.1582], ["N", 0.8361, 0.0524, 0.3367], ["Al", 0.5155, 0.7495, 0.5998], ["N", 0.8333, 0.9403, 0.9398], ["N", 0.9323, 0.4189, 0.3972], ["Al", 0.9768, 0.1193, 0.64], ["Al", 0.1256, 0.0126, 0.2017], ["N", 0.4896, 0.8966, 0.6337], ["N", 0.6212, 0.6538, 0.6875], ["Al", 0.281, 0.5381, 0.6474], ["Al", 0.6701, 0.3116, 0.579], ["Si", 0.2965, 0.1508, 0.3557], ["Si", 0.8591, 0.7226, 0.421], ["Al", 0.6565, 0.6527, 0.1547], ["N", 0.7258, 0.7243, 0.8835], ["Si", 0.7962, 0.0968, 0.4593], ["N", 0.5168, 0.1609, 0.9025], ["Al", 0.0346, 0.8529, 0.079], ["Al", 0.8691, 0.0548, 0.0521], ["N", 0.2211, 0.2749, 0.7026], ["Si", 0.9202, 0.6664, 0.1987], ["Al", 0.5026, 0.9986, 0.7378], ["Al", 0.0076, 0.6527, 0.6717], ["Al", 0.9314, 0.9257, 0.3117], ["Si", 0.1532, 0.6005, 0.3003], ["Si", 0.8491, 0.3217, 0.9275], ["N", 0.5606, 0.912, 0.8827], ["N", 0.4823, 0.682, 0.9164], ["N", 0.0361, 0.6351, 0.8347], ["N", 0.9785, 0.6657, 0.4934], ["N", 0.7149, 0.0679, 0.1028], ["N", 0.9421, 0.2016, 0.9836], ["Si", 0.5967, 0.7714, 0.9354], ["N", 0.8004, 0.5903, 0.1967], ["N", 0.2359, 0.4762, 0.7892], ["Al", 0.6611, 0.3985, 0.8263], ["N", 0.8984, 0.7725, 0.2889], ["Al", 0.0682, 0.3415, 0.6857], ["Si", 0.217, 0.3344, 0.8412], ["N", 0.2708, 0.2573, 0.4463], ["N", 0.8617, 0.0424, 0.5771], ["Al", 0.3325, 0.9441, 0.1236], ["Si", 0.6041, 0.6358, 0.4008], ["N", 0.7875, 0.4234, 0.5852], ["N", 0.2499, 0.8781, 0.5553], ["Si", 0.5404, 0.1312, 0.4335]]}, "run_times": ["r²SCAN and HSE06 on the channel's crystal in our DFT code (8 atoms): 8 s on 16 vCPUs (Intel Xeon).", "melt and quench of the insulator on the channel with PET-MAD, 10 runs (302 atoms): 740 to 1,794 s each on 16 vCPUs (AMD EPYC, Intel Xeon).", "r²SCAN relaxation of the stack in our DFT code, 10 runs (398 atoms): 158 to 605 s each on 16 vCPUs (AMD EPYC, Intel Xeon).", "melt, quench and vibrations of the glass with PET-MAD, on its energy's gradient, 6 runs (147 atoms): 5,078 to 6,105 s each on 4 vCPUs (AMD EPYC).", "r²SCAN relaxation of the glass in our DFT code, 6 runs (147 atoms): 90 to 313 s each on 16 vCPUs (AMD EPYC, Intel Xeon).", "levels of the glass in our DFT code, once with HSE06 and twice with dielectric-dependent PBE0, 6 runs (147 atoms): 158 to 411 s each on 16 vCPUs (AMD EPYC, Intel Xeon)."]}